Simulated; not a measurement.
{"formula": "Y5Pd2In4", "space_group": "Pbam", "property": "dilute substitutional solute", "of": {"solute": "Cr"}, "method": {"name": "r²SCAN supercell, relaxed in a fixed cell and corrected for its strain", "program": "dft", "known_error": "In pure non-magnetic metals, plain r²SCAN missed 22 measured heats of solution by 0.13 eV on average and up to 0.5, 32 changes of volume by 0.6 Å³ and up to 3.8, with transition metals' the worst, and 18 bindings with a vacancy by 0.07 eV and up to 0.2, and all three heats at saturation were 0.3 to 0.7 eV too high; no compound was checked."}, "notes": ["One atom of Cr took the place of one of In or Pd or Y in a supercell of 88 atoms that repeats every 10.9 Å, and the atoms were relaxed in the fixed cell. Each of six unlike sites was calculated.", "An element's sites are numbered in the order in which the structure lists them."], "values": {"replaces": "In", "site": ["In", "4h", 0.0786, 0.8497, 0.5], "heat_of_solution_from_its_element_eV": 0.64, "chemical_potential_of_the_replaced_atom_for_that_heat_from_its_element_eV": -1.03, "heat_of_solution_at_saturation_eV": 0.64, "change_of_volume_Å3_per_solute_atom": -1.9, "solute_moment_μB": 4.0}, "structure": {"cell": {"a": 8.063, "b": 18.204, "c": 3.655}, "sites": [["Y", "2a", 0, 0, 0], ["Y", "4g", 0.117, 0.4171, 0], ["Y", "4g", 0.241, 0.2193, 0], ["Pd", "4h", 0.0248, 0.3044, 0.5], ["In", "4h", 0.0786, 0.8497, 0.5], ["In", "4h", 0.2096, 0.5688, 0.5]], "relaxed_in": "r²SCAN", "starting_structure": "a calculated one from the Materials Project"}, "ground_state": {"method": "r²SCAN", "program": "dft", "energy_above_hull_meV_per_atom": 0, "magnetic_order": "none"}, "notes_on_the_results": {"notes": ["Its heat of solution on In1 is 0.64 eV, counted from antiferromagnetic bcc Cr (space group Im-3m). That is for the growth of the host that favours the solute most, with a chemical potential, counted from the element at 0 K, of −1.03 eV for In, in equilibrium with solid Y₁₁Pd₄In₉ (structure by analogy) and solid YPd from the Materials Project. The heat would be 0.67 eV on In2, 1.09 eV on Pd, 1.14 eV on Y1, 1.15 eV on Y2 and 1.82 eV on Y3, in the growth that favours each. So those differences needn't be site preferences. The Cr prefers the site of In1 to that of Pd by 0.45 eV where the host is grown poorest in In or Pd, and the site of In1 to that of Y1 by 0.18 eV where it is poorest in Y. None of the compounds of Cr that were calculated would form first in that growth, so the heat at saturation is the same. The higher the heat at saturation, the less dissolves. r²SCAN puts the magnetic metal Cr too low in energy beside many of its compounds, so a heat that is counted from it may be some tenths of an eV too high, above all where the solute loses its moment.", "With the Cr on In1, relaxing moves the nearest atoms: 2 Pd by 0.01 Å inwards; 8 Y by 0.01 Å inwards on average; 1 In by 0.08 Å inwards. The Cr ends 0.04 Å off the site, and as nearest neighbours has 2 Pd at 2.93 to 3.32 Å, 1 In at 3.22 Å and 8 Y at 3.28 to 3.39 Å. By the cell's stress and the host's bulk modulus, each atom of Cr would shrink the crystal by 1.9 Å³, or 8% of a mean atom's volume. The Cr has a moment of 3.96 μB. A real solute's may fluctuate or be screened, which this calculation can't show, and its size and heat depend on it. The cell has a net moment of 4.39 μB, along the solute's.", "On In2 the Cr would change the volume by −2.5 Å³, has a moment of 4.02 μB, and has 1 Pd at 3.01 Å, 8 Y at 3.18 to 3.41 Å and 3 In at 3.21 to 3.58 Å. On Pd it would change the volume by +5.2 Å³, has a moment of 3.84 μB, and has 3 In at 2.90 to 3.20 Å and 6 Y at 2.93 to 3.06 Å. On Y1 it would change the volume by −11.0 Å³, has a moment of 4.13 μB, and has 8 In at 3.12 to 3.31 Å and 4 Y at 3.34 to 3.59 Å. On Y2 it would change the volume by −11.8 Å³, has a moment of 3.90 μB, and has 2 Pd at 2.84 Å, 6 In at 3.15 to 3.28 Å and 1 Y at 3.18 Å.", "No site between the atoms was calculated. Each cell was relaxed again after the Cr had been pushed 0.3 Å off its place, so that no symmetry could hold it. That gained no more than 0.02 eV. A lower form may still have been missed. Zero-point motion and the entropy of vibrations are left out."]}, "run_times": {"this_property": ["Choice of a supercell: 2 s on 16 vCPUs (Intel Xeon).", "r²SCAN single point, 15 runs: from 26 s (22 atoms, 288 k-points) to 31 min (88 atoms, 72 k-points, spin-polarised) on 16 vCPUs, summing to 2.6 h.", "r²SCAN relaxation in a fixed cell, 24 runs (88 atoms, 8 k-points): from 42 s (4 steps) to 8.8 min (spin-polarised, 5 steps) on 16 vCPUs, summing to 82 min.", "Together these used 63 vCPU-hours.", "Its runs, timed or not, include those on the perfect crystal, but not any shared ones behind its elements' energies and its competing phases."]}}